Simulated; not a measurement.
{"formula": "TiNb12In3", "space_group": "Pmmm", "property": "optical response and colour of a metal", "method": {"name": "r²SCAN", "program": "dft", "known_error": "In our tests on 21 metals, its reflectance near 633 nm missed the measured one by 4 percentage points in the median, but by 19 to 28 in copper, TiN and AuAl₂, and in an earlier test by 38 in VN."}, "notes": ["The spectrum is that of independent particles, without local fields or spin–orbit coupling. The free electrons' damping isn't calculated, but taken as 0.1 eV. The transitions between bands are smeared by 0.1 eV, and their lifetimes, which would smooth peaks and dips, are left out.", "A reflectance is a flat surface's at normal incidence, and the colour is that of its mirror reflection in daylight. They and ε are means over polarisations. The film is free-standing and has that mean ε, and the sunlight is AM1.5G. The sphere is far smaller than the wavelength, and a value for a range is a mean over photon energy.", "The lowest plasmon is taken as the first energy at which ε₁ rises through zero with an ε₂ under 2, or under 5 if that zero is sharp. The strongest peak of energy loss can lie far higher. Over 8 eV ε₁ often grazes zero, so the plasmon can be many eV wide, and another zero could have counted. Its energy hasn't been tested against measurement."], "values": {"unscreened_plasma_energy_of_free_electrons_eV": 2.85, "least_unscreened_plasma_energy_over_polarisations_eV": 2.76, "polarisation_of_plasmon_and_onset": "none, as they are those of the mean ε", "lowest_plasmon_eV": 18.93, "interband_onset_eV": null, "reflectance_percent": {"450 nm": 56, "550 nm": 59, "633 nm": 60, "650 nm": 61}, "permittivity_at_633_nm": {"ε1": -3.9, "ε2": 25}, "interband_ε2": {"0.5 eV": 132, "0.75 eV": 66, "1 eV": 47, "1.25 eV": 42, "1.5 eV": 34, "2 eV": 25, "3 eV": 18, "5 eV": 11}, "plasmonic_quality_−ε1/ε2_at_633_nm": 0.15, "colour_CIELAB": {"L*": 81, "a*": 0, "b*": 3, "C*": 3}, "sunlight_absorbed_by_an_opaque_piece_percent": 36, "daylight_through_a_10_nm_film_percent": 18, "width_of_hyperbolic_range_eV": 0.0, "absorption_of_a_small_sphere_in_water_um2_per_um3": {"400 to 700 nm": 13, "700 to 1350 nm": 3.9}, "mean_interband_ε2_from_800_to_2500_nm": 57}, "structure": {"cell": {"a": 5.273, "b": 5.306, "c": 10.585}, "sites": [["Ti", "1a", 0, 0, 0], ["Nb", "2k", 0.2409, 0.5, 0], ["Nb", "2l", 0.249, 0.5, 0.5], ["Nb", "2s", 0.5, 0, 0.1213], ["Nb", "2s", 0.5, 0, 0.3748], ["Nb", "4u", 0, 0.2426, 0.2455], ["In", "1c", 0, 0, 0.5], ["In", "2t", 0.5, 0.5, 0.2496]], "relaxed_in": "r²SCAN", "starting_structure": "a calculated one from the Alexandria database"}, "ground_state": {"method": "r²SCAN", "program": "dft", "energy_above_hull_meV_per_atom": 18, "magnetic_order": "none"}, "notes_on_the_results": {"notes": ["The free electrons' plasma energy is 2.85 eV (2.9 along a, 2.9 along b and 2.8 along c). With the transitions between bands, the lowest plasmon lies at 18.93 eV, where the mean ε₁ rises through zero and ε₂, with the free electrons' part, is 0.51.", "The mean ε₂ of the transitions between bands is already over 1 at 0.3 eV, the lowest energy that is looked at, so no onset is given. A clear window, in which it stays under 1 just above the plasmon, is looked for only where the plasmon lies under 5 eV.", "At 633 nm, depending on the polarisation, it reflects 62% along a, 59% along b and 60% along c, a contrast of 3 points.", "The absorption of a small sphere of it in water has no strong, clear peak between 0.5 and 5 eV, but rises to 51 μm² per μm³ by 5 eV. The sphere's plasmon needs ε₁ near −3.5 and a small ε₂."]}, "run_times": {"this_property": ["r²SCAN single point with independent-particle optics (16 atoms, 196 k-points, 98-point k-mesh for the optics, 259 bands, k·p interpolation between the k-points): 3.7 min on 4 vCPUs (AMD EPYC)."]}}